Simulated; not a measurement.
{"formula": "V6Al2C", "space_group": "Immm", "property": "phonon-limited electrical resistivity", "method": {"name": "An attempt at harmonic phonons and their coupling to the electrons by linear response in r²SCAN, without spin–orbit coupling, and then at the Boltzmann equation, whose result our own script scales to the converged plasma energy", "program": "dft", "known_error": "In our tests it gave 0.35 to 1.6 times the measured resistivities of 37 compounds, and typically 0.85 times."}, "caution": "Some of these results are doubtful; see the notes after them.", "structure": {"cell": {"a": 5.649, "b": 5.964, "c": 6.934}, "sites": [["V", "4i", 0, 0, 0.284], ["V", "8n", 0.2589, 0.2432, 0], ["Al", "4j", 0.5, 0, 0.2668], ["C", "2a", 0, 0, 0]], "relaxed_in": "r²SCAN", "starting_structure": "a calculated one from the Alexandria database"}, "values": {"resistivity_300K_microohm_cm": null}, "ground_state": {"method": "r²SCAN", "program": "dft", "energy_above_hull_meV_per_atom": 90, "magnetic_order": "antiferromagnetic", "kind_of_order_is_decided_in_this_method": false}, "notes_on_the_results": {"notes": ["No value is given. The ground state has moments, which a run in PBEsol didn't keep, and this calculation is of the crystal without them.", "The run's numbers follow all the same. They may be far off.", "The DFT code relaxed the crystal again in r²SCAN, where its volume is 0.6% smaller. Linear response gave its harmonic phonons and their coupling to the electrons, on a mesh that stands for a supercell 13 Å wide. The electrons' smearing of 0.4 eV, with which the phonons were calculated, can hide a weak charge-density wave. For the sums over the Fermi surface, the phonons and their coupling were interpolated onto a much denser mesh.", "By the Boltzmann equation, phonons give a perfect crystal 56.3 μΩ cm at 300 K, as the inverse of its mean conductivity. It is 56.8 along a, 41.3 along b and 87.1 along c.", "Carriers, in r²SCAN: a plasma energy of 2.53 eV, 0.44 states per eV per atom at the Fermi level, and a root mean square speed of 0.27 × 10⁶ m/s. The plasma energy is a root mean square over directions. It is 2.56 along a, 2.92 along b and 2.05 along c.", "Scattering: λ = 0.33, and λ_tr = 0.32 with each collision counted by how much it turns the current. Half of λ_tr comes from phonons under 25.2 meV. The lifetime, by Drude's formula, is 13.6 fs.", "In μΩ cm, the resistivity is 1207 λ_tr over the square of the plasma energy in eV, times 0.91 for how fully 300 K excites the phonons, and times 1.03 for the rest: the current favours the states that scatter least, and the bands change within kT of the Fermi level. With only the temperature and the phonons' excitation changed, as in Ziman's formula, it rises by 0.394% per K at 300 K, and falls to 6.12 μΩ cm at 77 K, where that formula errs high. Half of the resistivity at 77 K comes from phonons under 18.5 meV.", "The mean free path, weighted by the current, is 4.23 nm. A square wire 8 nm wide along b, the best of three directions at right angles, would have 58.6 μΩ cm, if its walls scatter every electron diffusely. Wires in other directions may differ: in our two tests on cubic metals, they gave up to 7% more in NiAl, and about twice as much in ReO₃.", "By Drude's formula, the resistivity is scaled from the plasma energy on the Fermi surface's mesh to the converged one. The mean free path isn't scaled, and its change with the mesh isn't given. With an eighth of the points on the mesh for the Fermi surface, the resistivity comes out 1% lower, and changes by up to 2% along single directions, and the wire's differs by 1%. The full mesh's density of states is within 3% of the converged one. The phonons' own mesh wasn't refined. At q = (0, 0.5, 0.5) and q = (0.5, 0, 0.5) in the reciprocal axes of the cell that is given, where a distortion would double the primitive cell, the phonons are merely interpolated, so an instability there could be missed.", "The remaining notes are on the crystal's structure and ground state.", "The magnetic order is undecided, since the lowest states are too close to rank with confidence. DFT often gives a metal weak moments that the real one lacks, so this one's may not be real."]}, "run_times": {"this_property": ["r²SCAN single point, 2 runs (9 atoms): 9 s (96 k-points) and 28 s (9×9×9 k-mesh) on 4 vCPUs (Intel Xeon).", "r²SCAN relaxation (9 atoms, 7×7×7 k-mesh, 7 steps): 5 s on 16 vCPUs (AMD EPYC).", "r²SCAN DFPT electron–phonon coupling with its ground state, Boltzmann resistivity and Eliashberg equations (9 atoms, 432 k-points, 16-point q-mesh, 3,456-point fine k- and q-mesh): 70 min on 60 vCPUs (Intel Xeon).", "Together these used 70 vCPU-hours."]}}